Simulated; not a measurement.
{"film": "NiSi", "face": "NiSi(111)", "precursor": "Ni(PF3)4", "co_reactants": ["Si3H8"], "about": "A calculated cycle of thermal atomic layer deposition (ALD), in growth on one face of the film itself, so it says nothing of nucleation on another material. Its values are calculated, and use a measurement only where they say so. The precursor and the process may never have been tried, and volatility wasn't calculated. * marks an adsorbed species, (g) a gas and (s) a solid. Formulas show which atoms are joined, and no multiple bonds.", "caveat": "In rev-vdW-DF2's tests of this slab with Cl, CO and an adatom, a finer k-mesh than the energies' moved an energy of adsorption by up to 0.01 eV (0.8%), a wider cell (where the site was the same) by 0.009 eV (0.7%), and more held layers by 0.03 eV (2.3%), where the percentages are of those energies' mean size.", "series": ["Thermal ALD on NiSi(111) with Si3H8, in which the metal's precursor changes", "Thermal ALD on NiSi(111) from Ni(PF3)4, in which the co-reactant changes", "Thermal ALD from Ni(PF3)4 and Si3H8, in which the film or its face changes"], "conditions": "Ni(PF3)4 at 10 Pa for 2 s, then Si3H8 at 100 Pa for 10 s, each followed by 5 s in vacuum.", "method": {"slab": "The slab was cut from the crystal at rev-vdW-DF2's lattice (a = 5.156, b = 3.364, c = 5.600 Å), and is 8.2 Å thick, with its lowest 57% of atoms held and Ni and Si outermost. In rev-vdW-DF2 it had the lowest surface energy, by only 1 to 3%, of 39 endings of 9 low-index faces that aren't polar, each in its smallest cell, at chemical potentials midway between those of the film's equilibria with its two neighbouring solids.", "dft": "Plane-wave PAW DFT in our DFT code. Each adsorbed fragment and each step was calculated alone on a slab about 11 to 14 Å wide. Learned potentials proposed poses and paths, and rev-vdW-DF2 gave the structures and the adsorbates' harmonic vibrations. r²SCAN+rVV10, optB88-vdW and RPBE are single points on those. optB88-vdW is close kin to rev-vdW-DF2, so their agreement shows little. RPBE has no dispersion, and can leave a molecule unbound on those structures, which acts as a false barrier to its landing, so its kinetics means little for bulky precursors.", "network": "The steps were listed by rule: the loss of each ligand, the scissions of small fragments, chosen transfers of H and of ligands, and the ways to volatile products. A step outside that list may be faster. A metal complex or silane that any of our cycles doses is taken only in the pose in which it lands, even where a step makes it on the face. Some have a form that is lower by 0.2 to about 2 eV, so such a step can be far too slow.", "rates": "Harmonic transition-state theory, on the adsorbates' own modes less a saddle's lowest, with those under 50 cm⁻¹ raised to that, and ideal gases with their full entropy. There's no tunnelling, and equivalent paths count once. Diffusion and a molecule's landing in its adsorbed state are assumed to have no barrier. An atom joins or leaves a solid, with no barrier, as a bare adatom. On a flat face a lone one usually lies well above the solid, so the last ligand may leave more easily at a real step or island. A metal atom can also do so with one of the face's O, as at a kink, and in a further run with one halogen. Either can give etching, which may or may not be real. Where DFT's layers of a compound film's own elements, or of Al or Zn, gather into islands, atoms also pass straight between those and the solids, which can speed etching as well as growth, though a step's values are a lone adatom's. Other atoms first have to leave theirs.", "simulation": "Our own mean-field rate equations, with 15 sites a nm² and nothing fitted to measurements, ran from the clean face for up to 100 cycles. Residues can go on building up for thousands, so even a growth that isn't marked as still changing may later fall, or stop. By-products never return, one with a metal, Si or B but no C or H leaves no faster than its vapour pressure in that functional allows (where it isn't also a reactant, and the calculated solids and 100 Pa of O2 can make it up; RPBE's is often many powers of ten above the others', and can give false etching), and the face keeps its structure. In a cycle, residues stay on top and block the face, and a solid that their chemical potentials favour is only noted. The precursor was also run by itself, on the steps that all its cycles on this face share, and once more with its metal's carbides, nitrides, oxides and phosphides free to grow and one atomic layer of the film within reach. Any carbon of its own can also become graphite, with no barrier, in a third such run, and in no other. In those three its own O, and its N except on a nitride, are crowded as its other fragments are. No other solid has a surface of its own, so the model can miss the growth of an oxide that ends a real window. The cycles ended sooner only where they repeated exactly, or were very slow to integrate. Any others are marked as still changing if their deposit varied by over 5% plus 0.005 atoms a nm² in the last 30, unless they swing. A swing's mean can depend on the time steps. The metal and each calculated compound of the film's two elements can grow, with no barrier to nucleation or to mixing, though a bare metal atom reaches a compound only through its pure solid, and one atomic layer of the earlier film can react in each cycle, or in the whole of a reactant's run by itself. Many windows rest on that depth. Si or B that nothing takes up stays adsorbed, so its dose limits itself by assumption. Bare foreign adatoms that are under 1e-20 a site name no solid, unless the face also holds islands of them, or bare carbon chains.", "crowding": "A fragment's binding weakens as in DFT's layers of it, or of one with the same two or more atoms other than H, and steeply beyond the densest, which a small cell can make too sharp for a large ligand. Any other, and NH3, is raised by the layer's spreading pressure times its van der Waals footprint, and if it's volatile by at most its binding. Any attraction in DFT's layers is left out, unless single atoms gather into islands. A gas with a calculated vapour pressure counts as volatile above 1e-4 Pa, a sharp switch that can itself start or stop the growth. Only this cycle's own layers lend their curves, so another cycle on this face may crowd the same fragment differently. A molecule that may lie on top of the layer takes almost no room, so one that evaporates slowly can pile up past a layer. A metal complex's saddle is raised as its reactants are, and any other by the mean of its two sides. There are no hydrogen bonds between unlike species, so NH3 and H2O are hindered too much. In 5678 of our rev-vdW-DF2 calculations of a fragment or a saddle in a layer of another, made after this rule was chosen, the mean rise was 0.52 eV, and 0.80 eV by this rule, whose mean error was 0.50 eV (77% of the rises' mean size). 40% of those layers were of O, CO, Cl or F, and 75% on pure metals. A full layer can jam, since a step's products need their whole size in it, which can give a false lack of growth. Growth can be very sensitive to those sizes: making one residue 7% smaller cut one cycle's a hundredfold, and giving fragments that differ only in H their own sizes, in place of one, moved some onsets by over 200 K, in several functionals alike. The model also assumes that H crowds only H, that bare metal atoms crowd only each other, that a co-reactant's own O, N, halogen, Si, B, Al or Zn species crowd only each other (but for O beside a halide or oxide precursor), and that all the rest crowd each other. In DFT's layers those groups do crowd each other. The assumption stands in for a real layer's defects and for reactions on top of it, so the groups' amounts can add up to more than a real face holds. One further run has a single group."}, "checks_against_measurements": ["This model missed our pass mark against published processes (70% of each outcome right, and temperatures within 50 K, better than guessing their median and 75% in order). So did an earlier version, whose cases guided its changes. It ran at its own doses, on flat faces, and is fitted to no case, but wasn't built blind to any. Growth counted, self-limited or not, at any temperature that the paper tried, unless one foreign solid stayed favoured. The figures are rev-vdW-DF2's. Its new cases are too few for a pass. Of 6 processes that grew the metal, it grew it in 3, but all of those are just old cases with one more dose. In 6 that grew an oxide or a nitride, it grew no metal, but nothing else either. For 7 precursors, its temperatures of decomposition were a mean 219 K from the published ones (42% of the absolute temperature; +162 K with its sign), or 120 K (23%; +40 K) if their carbon can become graphite, against 85 K for guessing their median. Many of the published ones are only upper bounds, and one is disputed. On the old cases, which are no test of the changes, it grew the metal in 19 of the 24 that did (RPBE in 4, and rev-vdW-DF2 in 2 if every adsorbate crowds every other), and wrongly in 3 of the 11 that didn't. It was off by 78 K (16%; +58 K) in 18 lowest reported temperatures of growth, against 47 K for guessing, and by 267 K (50%; +255 K) in 8 of decomposition, or 126 K (24%; +37 K) with graphite, against 86 K. Temperatures outside 50 to 650 °C count as those ends, and without graphite 9 of the 15 precursors didn't decompose below 650 °C. Most of the processes that grew the metal burn the ligands of Ru, Rh or Ir, and none confirms the model's growth from a chloride, or of a silicide or an aluminide.", "Against the tabulated enthalpies of 26 whole reactions of 12 precursors (halides, carbonyls and RuO₄), for each molecule of precursor, the mean absolute error was 1.57 eV (47% of the mean size) in rev-vdW-DF2, 1.59 (47%) in r²SCAN+rVV10, 1.94 (57%) in optB88-vdW and 1.76 (52%) in RPBE. Every one was too far uphill in every method, so the methods' spread doesn't show this error. VASP repeated three of them in all but RPBE, and was a further 0.05 to 0.36 eV uphill (2% to 13% of the error). In rev-vdW-DF2, 93 differences between them of over 0.3 eV (5.1 on average) were 15% off, and 95% had the right sign. So rev-vdW-DF2 missed our pass mark (0.5 eV and 15%). For 3 that burn two precursors' ligands, the mean absolute error was 5.53 eV (8.9% of the mean size) in rev-vdW-DF2, 4.46 (7.1%) in r²SCAN+rVV10, 5.67 (9.1%) in optB88-vdW and 4.88 (7.8%) in RPBE. So rev-vdW-DF2 missed our pass mark (the same).", "Against 15 barriers of small molecules on Ru, Rh, Ir and NiAl, derived from measurements (three are those of functionals that match molecular beams, one of them RPBE), the mean absolute error was 0.41 eV (46% of the mean size) in rev-vdW-DF2, 0.50 (55%) in r²SCAN+rVV10, 0.35 (39%) in optB88-vdW and 0.16 (18%) in RPBE. On average rev-vdW-DF2 put the 7 from the gas 0.56 eV (77%) too low, the 5 splittings on the surface 0.29 eV (31%) too low and the 3 recombinations 0.28 eV (22%) too high. In rev-vdW-DF2, 29 differences between them of over 0.2 eV (0.87 on average) were 58% off, and 86% had the right sign. So rev-vdW-DF2 missed our pass mark (0.2 eV and 25%, with differences under 50% off and 85% right in sign). RPBE met it. Trends between faces are barely tested. No measured case had a halogen, a precursor or a large ligand, or was on Mo or a silicide.", "Against 9 binding energies of H, O and small molecules on Ru, Rh and Ir, derived from measurements, the mean absolute error was 0.33 eV (29% of the mean size) in rev-vdW-DF2, 0.49 (43%) in r²SCAN+rVV10, 0.33 (29%) in optB88-vdW and 0.29 (25%) in RPBE. In rev-vdW-DF2, all of them were too strong. RPBE's error is mostly that of NH₃ and two alkanes, which it binds too weakly or not at all. In rev-vdW-DF2, 7 differences between them of over 0.2 eV (0.61 on average) were 25% off, and 100% had the right sign. So rev-vdW-DF2 missed our pass mark (0.2 eV and 25%, with differences under 50% off and 85% right in sign). Trends between faces are barely tested. No measured case had a halogen, a precursor or a large ligand, or was on Mo or a compound."], "this_network": {"fragments": 38, "steps": {"with a saddle": 38, "with no saddle on their lowest proposed path": 3, "with an estimated top": 1, "dropped, since a fragment of theirs falls apart by itself": 1}, "layers": 9}, "how_steps_are_given": "Each functional's list is the reaction energy and the barrier (electronic, in eV), and log10 of the rate constant per second at 200, 300 and 400 °C. All are for the bare face, and count from reactants that lie apart, so crowding changes them. A rate is the constant times each reactant's coverage, and a landing's is for one site at its dose's pressure. The bonds and the prefactor are rev-vdW-DF2's, and the prefactor goes with the electronic barrier at 300 °C. The lists of fastest steps rank only scissions, chosen transfers and desorption, and not additions or most other reverse steps, which may be faster.", "cycle": {"simulation": "rev-vdW-DF2's at 400 °C", "outcome": "no growth of NiSi", "route": "A closed route for one unit of film, which doesn't run at any useful rate. It's pieced together from the commonest steps in any of that simulation's cycles, with a preference for taking up a co-reactant and for ordinary by-products.", "net": {"reaction": "Ni(PF3)4(g) + 1/3 Si3H8(g) → NiSi(s) + 4 PF3(g) + 4/3 H2(g)", "electronic energy, and free energy at 200, 300 and 400 °C with each gas at 1 bar, in eV": {"rev-vdW-DF2": [0.65, -2.4, -2.97, -3.53], "r²SCAN+rVV10": [1.44, -1.61, -2.18, -2.74], "optB88-vdW": [0.79, -2.25, -2.82, -3.38], "RPBE": [0.45, -2.59, -3.16, -3.72]}, "agreement": "The functionals agree on the sign at 300 °C, where they differ by up to 0.98 eV, or 35% of its mean size.", "by_other_methods": {"about": "Enthalpy at 298 K, partly from measurement. The gases and the solid's free atoms are in each method, in Gaussians, with rev-vdW-DF2's vibrations. The atoms condense by their elements' measured enthalpies of sublimation (CRC Handbook, 2000), and a compound forms from its elements in rev-vdW-DF2. It has no spin–orbit coupling, whose lowering of a heavy atom would put deposition further downhill. No rate or simulation uses it. Against the tabulated enthalpies of 12 reductions of gaseous halides and oxides by H₂, the mean absolute error was 0.46 eV (20% of the mean size) in ωB97M-V, 0.55 (23%) in ωB97M(2) and 0.35 (15%) in CCSD(T). So ωB97M-V missed our pass mark (0.5 eV and 15%). On the 26 reactions by which the slabs' methods were checked, the mean absolute error was 0.72 eV (21% of the mean size) in ωB97M-V, 0.85 (25%) in ωB97M(2) and 0.32 (9.4%) in CCSD(T). On the 3 that burn ligands, the mean absolute error was 1.68 eV (2.7% of the mean size) in ωB97M-V, 1.68 (2.7%) in ωB97M(2) and 0.32 (2.1%) in CCSD(T) (on the 1 that gave a value). No scored case had Rh or Ir. The double hybrid ωB97M(2) can break down on Ni and Co complexes: it gives 4.0 eV for Ni(CO)4 → Ni + 4 CO, over twice CCSD(T)'s 1.9. No scored case had Co.", "enthalpy_at_25_°C_eV": {"CCSD(T)": 0.48, "ωB97M-V": -0.26, "ωB97M(2)": 2.42}}}, "doses": [{"dose": "Ni(PF3)4", "sum": "Ni(PF3)4(g) + Si* → NiSi(s) + 4 PF3(g)", "steps": [{"step": "Ni(PF3)4(g) → Ni(PF3)4*", "rev-vdW-DF2": [-0.53, 0.0, 3.6, 3.6, 3.4], "r²SCAN+rVV10": [-0.63, 0.0, 3.6, 3.6, 3.5], "optB88-vdW": [-0.73, 0.0, 3.6, 3.6, 3.5], "RPBE": [0.25, 0.25, -3.7, -3.0, -2.5]}, {"step": "Ni(PF3)4* → Ni(PF3)3* + PF3*", "rev-vdW-DF2": [-1.17, 0.93, 1.8, 3.5, 4.6], "r²SCAN+rVV10": [-1.38, 0.93, 1.8, 3.5, 4.7], "optB88-vdW": [-1.05, 0.91, 1.9, 3.6, 4.8], "RPBE": [-0.45, 1.56, -5.0, -2.1, -0.1], "bonds_at_the_saddle": "Ni–P 2.29 Å", "log10_prefactor": 11.6}, {"step": "Ni(PF3)3* → Ni(PF3)2* + PF3*", "rev-vdW-DF2": [-0.6, 0.45, 7.2, 8.1, 8.7], "r²SCAN+rVV10": [-0.86, 0.4, 7.8, 8.6, 9.1], "optB88-vdW": [-0.46, 0.52, 6.5, 7.5, 8.2], "RPBE": [-0.45, 0.71, 4.5, 5.8, 6.7], "bonds_at_the_saddle": "Ni–P 3.79 Å", "log10_prefactor": 12.1}, {"step": "Ni(PF3)2* → Ni(PF3)* + PF3*", "rev-vdW-DF2": [-0.47, 0.39, 8.8, 9.5, 10.0], "r²SCAN+rVV10": [-0.45, 0.61, 6.5, 7.6, 8.4], "optB88-vdW": [-0.41, 0.38, 9.0, 9.7, 10.2], "RPBE": [-0.53, 0.44, 8.3, 9.1, 9.6], "bonds_at_the_saddle": "Ni–P 2.54 Å", "log10_prefactor": 13.0}, {"step": "Ni(PF3)* → Ni* + PF3*", "rev-vdW-DF2": [0.82, 0.94, 2.6, 4.3, 5.6], "r²SCAN+rVV10": [0.88, 1.02, 1.7, 3.6, 4.9], "optB88-vdW": [0.83, 0.95, 2.4, 4.2, 5.4], "RPBE": [0.87, 1.04, 1.5, 3.4, 4.8], "bonds_at_the_saddle": "Ni–P 2.26 Å", "log10_prefactor": 12.6}, {"step": "PF3* → PF3(g)", "times": "4", "rev-vdW-DF2": [0.84, 0.84, 8.5, 9.8, 10.7], "r²SCAN+rVV10": [1.15, 1.15, 5.2, 7.1, 8.4], "optB88-vdW": [0.81, 0.81, 8.8, 10.1, 10.9], "RPBE": [0.3, 0.3, 13.0, 13.1, 13.1], "log10_prefactor": 17.2}, {"step": "Ni* → Ni(s)", "reaction_energy_eV": {"rev-vdW-DF2": 0.51, "r²SCAN+rVV10": 0.51, "optB88-vdW": 0.49, "RPBE": 0.59}}, {"step": "Ni(s) + Si* → NiSi(s)", "reaction_energy_eV": {"rev-vdW-DF2": -0.52, "r²SCAN+rVV10": -0.36, "optB88-vdW": -0.51, "RPBE": -0.45}}]}, {"dose": "Si3H8", "sum": "1/3 Si3H8(g) → 4/3 H2(g) + Si*", "steps": [{"step": "Si3H8(g) → Si3H8*", "times": "1/3", "rev-vdW-DF2": [-0.6, 0.0, 4.9, 4.9, 4.8], "r²SCAN+rVV10": [-0.63, 0.0, 4.9, 4.9, 4.8], "optB88-vdW": [-0.67, 0.0, 4.9, 4.9, 4.8], "RPBE": [0.28, 0.28, -2.0, -1.3, -0.8]}, {"step": "Si3H8* → SiH3SiHSiH3* + H*", "times": "1/3", "note": "Its lowest proposed path had no saddle. Any further barrier is the height of a pose on that path over the lowest one.", "rev-vdW-DF2": [-1.34, 0.0, 13.0, 13.1, 13.1], "r²SCAN+rVV10": [-1.53, 0.0, 13.0, 13.1, 13.1], "optB88-vdW": [-1.34, 0.0, 13.0, 13.1, 13.1], "RPBE": [-1.32, 0.0, 13.0, 13.1, 13.1], "log10_prefactor": 13.1}, {"step": "SiH3SiHSiH3* → SiH3SiH* + SiH3*", "times": "1/3", "rev-vdW-DF2": [-0.57, 0.48, 7.6, 8.5, 9.1], "r²SCAN+rVV10": [-0.66, 0.5, 7.4, 8.3, 9.0], "optB88-vdW": [-0.52, 0.57, 6.6, 7.7, 8.4], "RPBE": [-0.53, 0.72, 5.1, 6.4, 7.3], "bonds_at_the_saddle": "Si–Si 3.07 Å", "log10_prefactor": 12.7}, {"step": "SiH3SiH* → SiH3* + SiH*", "times": "1/3", "rev-vdW-DF2": [-1.04, 0.27, 9.8, 10.2, 10.6], "r²SCAN+rVV10": [-1.26, 0.15, 11.1, 11.3, 11.5], "optB88-vdW": [-0.92, 0.38, 8.6, 9.3, 9.7], "RPBE": [-0.97, 0.39, 8.5, 9.2, 9.7], "bonds_at_the_saddle": "Si–Si 2.51 Å", "log10_prefactor": 12.6}, {"step": "SiH3* → SiH2* + H*", "times": "2/3", "rev-vdW-DF2": [-0.44, 0.41, 8.4, 9.1, 9.5], "r²SCAN+rVV10": [-0.56, 0.31, 9.4, 9.9, 10.3], "optB88-vdW": [-0.39, 0.54, 7.0, 7.9, 8.6], "RPBE": [-0.4, 0.5, 7.4, 8.2, 8.8], "bonds_at_the_saddle": "Si–H 2.18 Å", "log10_prefactor": 12.6}, {"step": "SiH2* → SiH* + H*", "times": "2/3", "rev-vdW-DF2": [-0.92, 0.3, 9.6, 10.0, 10.4], "r²SCAN+rVV10": [-1.16, 0.25, 10.1, 10.5, 10.8], "optB88-vdW": [-0.81, 0.41, 8.3, 9.0, 9.5], "RPBE": [-0.87, 0.34, 9.1, 9.6, 10.0], "bonds_at_the_saddle": "Si–H 1.81 Å", "log10_prefactor": 12.7}, {"step": "SiH* → Si* + H*", "rev-vdW-DF2": [-0.28, 0.56, 7.5, 8.5, 9.2], "r²SCAN+rVV10": [-0.32, 0.56, 7.5, 8.5, 9.2], "optB88-vdW": [-0.27, 0.62, 6.9, 8.0, 8.8], "RPBE": [-0.26, 0.6, 7.1, 8.2, 8.9], "bonds_at_the_saddle": "Si–H 2.02 Å", "log10_prefactor": 13.5}, {"step": "2 H* → H2*", "times": "4/3", "rev-vdW-DF2": [1.15, 1.33, -0.4, 2.0, 3.7], "r²SCAN+rVV10": [1.43, 1.52, -2.3, 0.4, 2.3], "optB88-vdW": [1.15, 1.39, -1.0, 1.5, 3.2], "RPBE": [1.08, 1.35, -0.6, 1.8, 3.5], "bonds_at_the_saddle": "H–H 0.88 Å", "log10_prefactor": 13.7}, {"step": "H2* → H2(g)", "times": "4/3", "rev-vdW-DF2": [0.07, 0.07, 10.9, 10.9, 10.8], "r²SCAN+rVV10": [0.06, 0.06, 11.0, 11.0, 10.9], "optB88-vdW": [0.08, 0.08, 10.7, 10.7, 10.7], "RPBE": [-0.02, 0.0, 11.8, 11.6, 11.4], "log10_prefactor": 11.5}]}]}, "competing_reactions": {"fastest_steps_of_each_reactant_and_ligand": {"Ni(PF3)4*": [{"step": "Ni(PF3)4* → Ni(PF3)4(g)", "rev-vdW-DF2": [0.53, 0.53, 12.0, 12.8, 13.1], "r²SCAN+rVV10": [0.63, 0.63, 10.9, 11.9, 12.5], "optB88-vdW": [0.73, 0.73, 9.8, 11.0, 11.8], "RPBE": [-0.25, 0.0, 13.0, 13.1, 13.1], "log10_prefactor": 17.4}, {"step": "Ni(PF3)4* → Ni(PF3)3* + PF3*", "values": "as above"}], "Si3H8*": [{"step": "Si3H8* → SiH3SiHSiH3* + H*", "values": "as above"}, {"step": "Si3H8* → SiH3SiH2SiH2* + H*", "rev-vdW-DF2": [-1.22, 0.0, 12.4, 12.3, 12.2], "r²SCAN+rVV10": [-1.47, 0.0, 13.0, 13.1, 13.1], "optB88-vdW": [-1.14, 0.15, 10.6, 10.8, 10.9], "RPBE": [-1.12, 0.1, 11.1, 11.2, 11.3], "bonds_at_the_saddle": "Si–H 1.88 Å", "log10_prefactor": 12.3}, {"step": "Si3H8* → Si3H8(g)", "rev-vdW-DF2": [0.6, 0.6, 10.6, 11.6, 12.2], "r²SCAN+rVV10": [0.63, 0.63, 10.2, 11.3, 12.0], "optB88-vdW": [0.67, 0.67, 9.8, 10.9, 11.7], "RPBE": [-0.28, 0.0, 13.0, 13.1, 13.1], "log10_prefactor": 16.8}], "PF3*": [{"step": "PF3* → PF3(g)", "values": "as above"}, {"step": "PF3* → PF2* + F*", "rev-vdW-DF2": [-1.1, 0.68, 5.7, 6.9, 7.8], "r²SCAN+rVV10": [-1.18, 0.76, 4.9, 6.2, 7.2], "optB88-vdW": [-1.13, 0.7, 5.5, 6.8, 7.7], "RPBE": [-1.11, 0.76, 4.9, 6.3, 7.2], "bonds_at_the_saddle": "P–F 1.96 Å", "log10_prefactor": 12.9}]}, "the_precursor_alone": {"about": "One dose and purge of the precursor on the clean face at 400 °C, in rev-vdW-DF2's simulation.", "gases_given_off_less_taken_up_per_nm2": {}, "left_on_each_nm2": {"Si*": 2.6, "Ni*": 1.2}}, "by_thermodynamics": {"about": "Each reactant's most favourable overall reaction by itself or with the film, whatever its rate, among the calculated solids and this network's gases, by rev-vdW-DF2's free energy at 300 °C.", "Ni(PF3)4": {"reaction": "3 NiSi(s) + Ni(PF3)4(g) → 2/3 Ni5P4(s) + 2/3 NiP2(s) + 3 SiF4(g)", "electronic energy, and free energy at 200, 300 and 400 °C with each gas at 1 bar, in eV": {"rev-vdW-DF2": [-8.94, -10.24, -10.48, -10.72], "r²SCAN+rVV10": [-9.4, -10.7, -10.94, -11.18], "optB88-vdW": [-9.22, -10.51, -10.76, -10.99], "RPBE": [-8.33, -9.62, -9.87, -10.1]}, "agreement": "The functionals agree on the sign at 300 °C, where they differ by up to 1.07 eV, or 10% of its mean size."}, "Si3H8": {"reaction": "3 NiSi(s) + Si3H8(g) → 3 NiSi2(s) + 4 H2(g)", "electronic energy, and free energy at 200, 300 and 400 °C with each gas at 1 bar, in eV": {"rev-vdW-DF2": [-0.84, -2.31, -2.58, -2.85], "r²SCAN+rVV10": [-1.04, -2.51, -2.78, -3.06], "optB88-vdW": [-0.44, -1.91, -2.18, -2.46], "RPBE": [-0.26, -1.73, -2.0, -2.28]}, "agreement": "The functionals agree on the sign at 300 °C, where they differ by up to 0.78 eV, or 33% of its mean size."}}, "decomposition_in_the_gas": {"method": "Single points in Gaussian bases in our DFT code, on PBE0-D3(BJ) structures, for the single steps that a search with the learned potential OrbMol-v2 found likeliest. Saddles have transition-state theory's rates, and bonds that break without one a ceiling, from rejoining at every collision. The rates are for 10 Pa of the vapour in 100 Pa of N2, and are forward ones alone, so less is lost where the products rejoin. Surfaces, chains and routes of several steps aren't counted, and can be far faster. Against 5 measured rates of silanes' and aluminium alkyls' eliminations at high pressure, the rates were off by a mean factor of 18.1 in ωB97M-V, 19.8 in PBE0-D3(BJ) and 86.0 in r²SCAN-D4. As free-energy barriers, in ωB97M-V, 8 differences between them of over 0.2 eV (0.68 on average) were 29% off, and 100% had the right sign. So ωB97M-V missed our pass mark (tenfold, with differences under 50% off and 85% right in sign). No transition metal's rate was checked, nor the slowing at low pressure. These rates aren't in the simulation.", "Ni(PF3)4": {"fastest_at_400_°C": "Ni(PF3)4 → Ni(PF3)3 + PF3", "log10 of a ceiling on the calculated channels' forward rate per second at 200, 300 and 400 °C": {"ωB97M-V": [4.4, 6.3, 6.7], "PBE0-D3(BJ)": [3.4, 6.0, 6.6], "r²SCAN-D4": [0.8, 4.1, 6.1], "ωB97M(2)": [-0.8, 2.8, 5.3], "CCSD(T)": [2.4, 5.4, 6.5]}}, "Si3H8": {"fastest_at_400_°C": "Si3H8 → SiH3SiH + SiH4", "log10 of a ceiling on the calculated channels' forward rate per second at 200, 300 and 400 °C": {"ωB97M-V": [-6.4, -2.3, 0.6], "PBE0-D3(BJ)": [-8.8, -4.2, -1.2], "r²SCAN-D4": [-8.9, -4.2, -1.1], "ωB97M(2)": [-6.9, -2.7, 0.2], "CCSD(T)": [-7.0, -2.7, 0.2]}}}}, "simulated_growth": {"about": "Simulated every 25 °C. Growth is the metal's atoms a nm² in the last cycle, and counts from 0.15. It's unlimited, as in chemical vapour deposition, if it's over 30 or if a dose of the precursor by itself still deposits over a quarter as much after 200 to 1,900 s of it, on the shared steps, which lack any traps or routes that this cycle's add. That deposit may then still be changing, by tenfold or more. What one reactant deposits otherwise is named at about that share, and etching is a net loss of the metal. Such rates assume an endless supply of gas. Self-limited growth needn't be saturated, since the cycle may clear the residues that stop a reactant by itself. A window is where growth is self-limited, the metal's share of the deposit is within 9 at.% of the film's, the precursor doesn't go on depositing with its residues, and no foreign solid is named. One is named only if it's favoured at the end of every dose (in unlimited growth, of the precursor's), among the elements and the incomplete set of compounds, nearly all binary, that were calculated. The face also has to hold over one atom a nm² of each of its foreign elements, even if only in whole ligands, so a solid may be favoured within a window too. Of several, the one that gains most for each of its atoms is named, though another may be more stable. All four functionals put every checked deposition from a halide, a carbonyl or RuO4 too far uphill, by about half of its enthalpy's mean size, so a lack of growth, or etching, may be false even where they agree.", "rev-vdW-DF2": {"outcomes": {"50 to 650 °C": "no growth of NiSi"}, "°C": [100, 150, 200, 250, 300, 350, 400], "Ni in a cycle": [0, 0, 0, 0, 0, 0, 0], "Si in a cycle": [0, 0, 0, 0, 0, 0, 0], "Ni from the precursor alone": [0, 0, 0, 0, 0, 0, 0], "at_400_°C_where_the_cycles_give_no_growth": {"left_on_each_nm2": {"Si*": 13}, "most_limiting_step": "Ni(PF3)4* → Ni(PF3)3* + PF3*, in the dose and purge of Ni(PF3)4. Its barrier on the bare face is 0.93 eV. Made ten times faster both ways, it raises the growth a few cycles later from 0.00023 to 0.0023, the most of 11 tried that pile up no residue. Over the last 20 of 200 more cycles the mean growth is 0.0023 with that haste, and 0.00023 without."}}, "r²SCAN+rVV10": {"outcomes": {"50 to 650 °C": "no growth of NiSi"}, "°C": [100, 150, 200, 250, 300, 350, 400], "Ni in a cycle": [0, 0, 0, 0, 0, 0, 0], "Si in a cycle": [0, 0, 0, 0, 0, 0, 0], "Ni from the precursor alone": [0, 0, 0, 0, 0, 0, 0], "at_400_°C_where_the_cycles_give_no_growth": {"left_on_each_nm2": {"Si*": 13, "F*": 0.085}, "most_limiting_step": "Ni(PF3)4* → Ni(PF3)3* + PF3*, in the dose and purge of Ni(PF3)4. Its barrier on the bare face is 0.93 eV. Made ten times faster both ways, it raises the growth a few cycles later from 0.0012 to 0.012, the most of 17 tried that pile up no residue. Over the last 20 of 200 more cycles the mean growth is 0.0059 with that haste, and 0.0011 without."}}, "optB88-vdW": {"outcomes": {"50 to 650 °C": "no growth of NiSi"}, "°C": [100, 150, 200, 250, 300, 350, 400], "Ni in a cycle": [0, 0, 0, 0, 0, 0.0069, 0.01], "Si in a cycle": [0, 0, 0, 0.0056, 0.0091, 0.014, 0.02], "Ni from the precursor alone": [0, 0, 0, 0, 0, 0.0054, 0.008], "at_400_°C_where_the_cycles_give_no_growth": {"left_on_each_nm2": {"Si*": 13}, "most_limiting_step": "Ni(PF3)4* → Ni(PF3)3* + PF3*, in the dose and purge of Ni(PF3)4. Its barrier on the bare face is 0.91 eV. Made ten times faster both ways, it raises the growth a few cycles later from 0.01 to 0.1, the most of 11 tried that pile up no residue. Over the last 20 of 200 more cycles the mean growth is 0.098 with that haste, and 0.01 without."}}, "RPBE": {"outcomes": {"50 to 650 °C": "no growth of NiSi"}, "°C": [100, 150, 200, 250, 300, 350, 400], "Ni in a cycle": [0, 0, 0, 0, 0, 0, 0], "Si in a cycle": [0, 0.021, 0, 0, 0, 0, 0], "Ni from the precursor alone": [0, 0, 0, 0, 0, 0, 0], "still_changing_in_the_last_cycle": "100 °C", "at_400_°C_where_the_cycles_give_no_growth": {"left_on_each_nm2": {"Si*": 13}}}, "rev-vdW-DF2, if every adsorbate crowds every other": {"50 to 650 °C": "no growth of NiSi"}}, "one_simulated_cycle": {"about": "Cycle 100 of rev-vdW-DF2's simulation at 400 °C, on each nm². Only the largest amounts are given.", "doses": [{"dose": "Ni(PF3)4", "gases_given_off_less_taken_up": {}, "left_after_its_purge": {"Si*": 13}, "change_in_solids": {}}, {"dose": "Si3H8", "gases_given_off_less_taken_up": {}, "left_after_its_purge": {"Si*": 13}, "change_in_solids": {}}]}, "simulated_window_up_to_400_°C": {"rev-vdW-DF2": "none", "r²SCAN+rVV10": "none", "optB88-vdW": "none", "RPBE": "none", "agreement": "No functional has one.", "rev-vdW-DF2, if every adsorbate crowds every other": "none"}}